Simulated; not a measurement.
{"formula": "Sc2Pt5Au", "space_group": "Pbam", "property": "Mössbauer parameters", "of": {"nucleus": "197Au"}, "method": {"name": "r²SCAN", "program": "dft", "known_error": "Those of linear gold(I) were 11 to 38% too small, and those of square-planar gold(III) up to 1.9 mm/s off, most of all where the measured one is near zero."}, "notes": ["Spin–orbit coupling is left out, which can move the gradients at and beside Pt and Au. In our tests it moved some heavy elements' by next to nothing, and Bi's in Bi₂Se₃ by over half."], "structure": {"cell": {"a": 5.668, "b": 11.32, "c": 4.001}, "sites": [["Sc", "4g", 0.2402, 0.129, 0], ["Pt", "2b", 0, 0, 0.5], ["Pt", "4g", 0.2497, 0.3749, 0], ["Pt", "4h", 0.0047, 0.7506, 0.5], ["Au", "2d", 0, 0.5, 0.5]], "relaxed_in": "r²SCAN", "starting_structure": "a guess, made by putting other elements into another crystal's structure, and relaxing or resizing it with learned potentials"}, "values": {"sites": {"Au": {"isomer_shift_mm_per_s": null, "quadrupole_splitting_mm_per_s": -1.14, "Vzz_1e21_V_per_m2": -10.8, "asymmetry": 0.04, "Vzz_axis": "at 45° to its shortest bond (to Pt)"}}}, "ground_state": {"method": "r²SCAN", "program": "dft", "energy_above_hull_meV_per_atom": 0, "magnetic_order": "none"}, "notes_on_the_results": {"notes": ["The parameters are for atoms at rest. Velocities are for the γ ray of 77.3 keV. The splitting has the sign of eQVzz, for the ground level's tabulated quadrupole moment Q of +547 mb (Stone, IAEA, INDC(NDS)-0833, 2021).", "At Au the isomer shift comes out as +2.14 mm/s.", "By Löwdin's projections in the DFT code, Au's d orbitals hold 9.60 electrons, and dxy + dx²−y² − (dxz + dyz)/2 − dz² is +0.01, with z along the axis of Vzz. These counts move charge from anions to cations, so they compare only between sites with like neighbours, and to about 0.03 electron. A positive imbalance makes Vzz more positive, but uneven p orbitals, which aren't counted, often outweigh it.", "The isomer shift is against a source in Pt, from the density at the nucleus by a straight line that is fitted to the measured shifts of 12 sites. It misses those by nearly a fifth of their range, so the shift isn't given as a value."]}, "run_times": {"this_property": ["r²SCAN single point with electric field gradients (16 atoms, 704 k-points): 2.6 min on 4 vCPUs (Intel Xeon).", "r²SCAN single point with electric field gradients on a coarser k-mesh as a check (16 atoms, 324 k-points): 84 s on 4 vCPUs (Intel Xeon).", "r²SCAN single point (16 atoms, 324 k-points): 18 s on 16 vCPUs (AMD EPYC).", "Together these used 21 vCPU-minutes."]}}